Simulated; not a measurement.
{"series": "Defects on Si's site in ordered SiGe, at a charge of 0, as scatterers of heat", "what_changes": "the guest", "about": "These values are gathered from the members' own records, and the series may have further members that aren't given here. A pair of members is compared in the methods that have both. The methods disagree on it if two put it in opposite orders, each by more than any stated margin, and it's otherwise too close to tell if one is within that margin. Signs are counted likewise. A percentage is null where the mean size is within the margin. Agreement between methods doesn't show that they're right.", "quantities": [{"quantity": "the thermal resistivity that 1e20 defects per cm³ add at 300 K, in m K/kW", "methods_and_checks": ["Each value is from VASP's force constants in that method, our T-matrix for one defect, and phono3py's Boltzmann equation, with our own sum over the three lowest branches. HSE06 and PBEsol take part of their force constants from r²SCAN, so the three aren't independent. Scattering by free carriers is left out, and for dopants that give them the measured added resistivity is typically four times r²SCAN's. For other impurities r²SCAN's is typically off by a factor of 1.6, either way. Both missed our pass mark of 1.5. Defects nearly always lower the conductivity, so the tally of signs says little here."], "members": [{"member": "C", "r²SCAN": 3.11, "HSE06": 3.19, "PBEsol": 3.7}, {"member": "Mg", "note": "It's rough in every method, for a reason that its own record gives.", "r²SCAN": 15.1, "HSE06": 14.7, "PBEsol": 17.2}, {"member": "Ca", "note": "It's rough in r²SCAN, for a reason that its own record gives. In r²SCAN the guest has moved 0.9 Å off the site of the Si that it replaces, so it isn't a plain substitution.", "r²SCAN": 24.4}, {"member": "V", "r²SCAN": 15.5}, {"member": "Cr", "r²SCAN": 11.4, "HSE06": 12.7, "PBEsol": 12.1}, {"member": "Mn", "note": "It's rough in every method, for a reason that its own record gives.", "r²SCAN": 24.0, "HSE06": 22.1, "PBEsol": 27.2}, {"member": "Co", "note": "It's rough in every method, for a reason that its own record gives.", "r²SCAN": 22.5, "HSE06": 21.7, "PBEsol": 21.8}, {"member": "Ni", "note": "It's rough in r²SCAN, for a reason that its own record gives.", "r²SCAN": 33.7}, {"member": "Sr", "note": "It's rough in r²SCAN and HSE06, for a reason that its own record gives. In r²SCAN the guest has moved 1.0 Å off the site of the Si that it replaces, so it isn't a plain substitution, and is more like an interstitial beside a vacancy.", "r²SCAN": 27.4, "HSE06": 26.5}, {"member": "Zr", "note": "In r²SCAN the guest has moved 0.9 Å off the site of the Si that it replaces, so it isn't a plain substitution.", "r²SCAN": 19.1, "HSE06": 18.2, "PBEsol": 20.1}, {"member": "Ru", "r²SCAN": 9.77, "HSE06": 9.3, "PBEsol": 10.5}, {"member": "Rh", "note": "It's rough in r²SCAN and PBEsol, for a reason that its own record gives.", "r²SCAN": 25.1, "PBEsol": 24.9}, {"member": "Pd", "note": "It's rough in r²SCAN, for a reason that its own record gives.", "r²SCAN": 46.6}, {"member": "Sn", "r²SCAN": 10.7, "HSE06": 9.99, "PBEsol": 11.0}, {"member": "Hf", "r²SCAN": 22.5, "HSE06": 21.2, "PBEsol": 24.5}, {"member": "W", "r²SCAN": 18.3, "HSE06": 17.3, "PBEsol": 19.6}, {"member": "Pt", "note": "It's rough in r²SCAN, for a reason that its own record gives.", "r²SCAN": 50.3}, {"member": "Pb", "r²SCAN": 16.3, "HSE06": 15.1, "PBEsol": 16.3}], "agreement": {"all methods": {"on_each_member's_sign": {"agree": 13, "disagree": 0}, "on_each_pair's_order": {"agree": 74, "disagree": 3}}, "HSE06 against r²SCAN": {"on_each_member's_sign": {"agree": 12, "disagree": 0}, "on_each_pair's_order": {"agree": 65, "disagree": 0, "too_close_to_tell": 1}, "mean_difference": -0.683, "mean_absolute_difference_as_percent_of_the_mean_size": 5.5, "mean_absolute_difference_in_changes_between_members_as_percent_of_their_mean_size": 10.3}, "PBEsol against r²SCAN": {"on_each_member's_sign": {"agree": 12, "disagree": 0}, "on_each_pair's_order": {"agree": 63, "disagree": 2, "too_close_to_tell": 1}, "mean_difference": 0.918, "mean_absolute_difference_as_percent_of_the_mean_size": 6.5, "mean_absolute_difference_in_changes_between_members_as_percent_of_their_mean_size": 16.1}}}, {"quantity": "the fall in the conductivity, as a mean over directions, at 300 K with 1e20 defects per cm³, in per cent", "methods_and_checks": ["Each value is from VASP's force constants in that method, our T-matrix for one defect, and phono3py's Boltzmann equation, with our own sum over the three lowest branches. HSE06 and PBEsol take part of their force constants from r²SCAN, so the three aren't independent. Scattering by free carriers is left out, and for dopants that give them the measured added resistivity is typically four times r²SCAN's. For other impurities r²SCAN's is typically off by a factor of 1.6, either way. Both missed our pass mark of 1.5. Defects nearly always lower the conductivity, so the tally of signs says little here."], "members": [{"member": "C", "r²SCAN": 28.4, "HSE06": 29.8, "PBEsol": 28.4}, {"member": "Mg", "note": "It's rough in every method, for a reason that its own record gives.", "r²SCAN": 65.9, "HSE06": 66.3, "PBEsol": 64.9}, {"member": "Ca", "note": "It's rough in r²SCAN, for a reason that its own record gives. In r²SCAN the guest has moved 0.9 Å off the site of the Si that it replaces, so it isn't a plain substitution.", "r²SCAN": 75.8}, {"member": "V", "r²SCAN": 66.5}, {"member": "Cr", "r²SCAN": 59.2, "HSE06": 62.8, "PBEsol": 56.5}, {"member": "Mn", "note": "It's rough in every method, for a reason that its own record gives.", "r²SCAN": 75.5, "HSE06": 74.6, "PBEsol": 74.5}, {"member": "Co", "note": "It's rough in every method, for a reason that its own record gives.", "r²SCAN": 74.2, "HSE06": 74.3, "PBEsol": 70.0}, {"member": "Ni", "note": "It's rough in r²SCAN, for a reason that its own record gives.", "r²SCAN": 81.2}, {"member": "Sr", "note": "It's rough in r²SCAN and HSE06, for a reason that its own record gives. In r²SCAN the guest has moved 1.0 Å off the site of the Si that it replaces, so it isn't a plain substitution, and is more like an interstitial beside a vacancy.", "r²SCAN": 77.8, "HSE06": 77.9}, {"member": "Zr", "note": "In r²SCAN the guest has moved 0.9 Å off the site of the Si that it replaces, so it isn't a plain substitution.", "r²SCAN": 71.0, "HSE06": 70.8, "PBEsol": 68.3}, {"member": "Ru", "r²SCAN": 55.5, "HSE06": 55.4, "PBEsol": 52.9}, {"member": "Rh", "note": "It's rough in r²SCAN and PBEsol, for a reason that its own record gives.", "r²SCAN": 76.2, "PBEsol": 72.8}, {"member": "Pd", "note": "It's rough in r²SCAN, for a reason that its own record gives.", "r²SCAN": 85.6}, {"member": "Sn", "r²SCAN": 57.8, "HSE06": 57.1, "PBEsol": 54.2}, {"member": "Hf", "r²SCAN": 74.2, "HSE06": 73.9, "PBEsol": 72.5}, {"member": "W", "r²SCAN": 70.0, "HSE06": 69.8, "PBEsol": 67.8}, {"member": "Pt", "note": "It's rough in r²SCAN, for a reason that its own record gives.", "r²SCAN": 86.5}, {"member": "Pb", "r²SCAN": 67.5, "HSE06": 66.9, "PBEsol": 63.6}], "agreement": {"margin": 1.0, "all methods": {"on_each_member's_sign": {"agree": 13, "disagree": 0}, "on_each_pair's_order": {"agree": 70, "disagree": 1, "too_close_to_tell": 6}}, "HSE06 against r²SCAN": {"on_each_member's_sign": {"agree": 12, "disagree": 0}, "on_each_pair's_order": {"agree": 61, "disagree": 0, "too_close_to_tell": 5}, "mean_difference": 0.217, "mean_absolute_difference_as_percent_of_the_mean_size": 1.1, "mean_absolute_difference_in_changes_between_members_as_percent_of_their_mean_size": 8.4}, "PBEsol against r²SCAN": {"on_each_member's_sign": {"agree": 12, "disagree": 0}, "on_each_pair's_order": {"agree": 61, "disagree": 1, "too_close_to_tell": 4}, "mean_difference": -2.42, "mean_absolute_difference_as_percent_of_the_mean_size": 3.7, "mean_absolute_difference_in_changes_between_members_as_percent_of_their_mean_size": 11.0}}}, {"quantity": "the guest's mean stiffness against being moved alone, as a change in per cent from that of the atom that it replaces", "methods_and_checks": ["Each value is from VASP's force constants in that method, our T-matrix for one defect, and phono3py's Boltzmann equation, with our own sum over the three lowest branches. HSE06 and PBEsol take part of their force constants from r²SCAN, so the three aren't independent. Scattering by free carriers is left out, and for dopants that give them the measured added resistivity is typically four times r²SCAN's. For other impurities r²SCAN's is typically off by a factor of 1.6, either way. Both missed our pass mark of 1.5."], "members": [{"member": "C", "r²SCAN": -6.0, "HSE06": -2.0, "PBEsol": -1.0}, {"member": "Mg", "note": "It's rough in every method, for a reason that its own record gives.", "r²SCAN": -51.0, "HSE06": -54.0, "PBEsol": -49.0}, {"member": "Ca", "note": "It's rough in r²SCAN, for a reason that its own record gives. In r²SCAN the guest has moved 0.9 Å off the site of the Si that it replaces, so it isn't a plain substitution.", "r²SCAN": -54.0}, {"member": "V", "r²SCAN": -18.0}, {"member": "Cr", "r²SCAN": -19.0, "HSE06": -29.0, "PBEsol": -12.0}, {"member": "Mn", "note": "It's rough in every method, for a reason that its own record gives.", "r²SCAN": -31.0, "HSE06": -40.0, "PBEsol": -22.0}, {"member": "Co", "note": "It's rough in every method, for a reason that its own record gives.", "r²SCAN": -11.0, "HSE06": -28.0, "PBEsol": 4.0}, {"member": "Ni", "note": "It's rough in r²SCAN, for a reason that its own record gives.", "r²SCAN": -18.0}, {"member": "Sr", "note": "It's rough in r²SCAN and HSE06, for a reason that its own record gives. In r²SCAN the guest has moved 1.0 Å off the site of the Si that it replaces, so it isn't a plain substitution, and is more like an interstitial beside a vacancy.", "r²SCAN": -49.0, "HSE06": -52.0}, {"member": "Zr", "note": "In r²SCAN the guest has moved 0.9 Å off the site of the Si that it replaces, so it isn't a plain substitution.", "r²SCAN": -5.0, "HSE06": -7.0, "PBEsol": -8.0}, {"member": "Ru", "r²SCAN": 30.0, "HSE06": 25.0, "PBEsol": 35.0}, {"member": "Rh", "note": "It's rough in r²SCAN and PBEsol, for a reason that its own record gives.", "r²SCAN": 6.0, "PBEsol": 13.0}, {"member": "Pd", "note": "It's rough in r²SCAN, for a reason that its own record gives.", "r²SCAN": -18.0}, {"member": "Sn", "r²SCAN": -6.0, "HSE06": -6.0, "PBEsol": -6.0}, {"member": "Hf", "r²SCAN": 1.0, "HSE06": -3.0, "PBEsol": 0.0}, {"member": "W", "r²SCAN": 24.0, "HSE06": 19.0, "PBEsol": 29.0}, {"member": "Pt", "note": "It's rough in r²SCAN, for a reason that its own record gives.", "r²SCAN": 4.0}, {"member": "Pb", "r²SCAN": -13.0, "HSE06": -13.0, "PBEsol": -13.0}], "agreement": {"margin": 2.0, "all methods": {"on_each_member's_sign": {"agree": 10, "disagree": 1, "too_close_to_tell": 2}, "on_each_pair's_order": {"agree": 65, "disagree": 5, "too_close_to_tell": 7}}, "HSE06 against r²SCAN": {"on_each_member's_sign": {"agree": 10, "disagree": 0, "too_close_to_tell": 2}, "on_each_pair's_order": {"agree": 59, "disagree": 0, "too_close_to_tell": 7}, "mean_difference": -4.5, "mean_absolute_difference_as_percent_of_the_mean_size": 25.2, "mean_absolute_difference_in_changes_between_members_as_percent_of_their_mean_size": 21.7}, "PBEsol against r²SCAN": {"on_each_member's_sign": {"agree": 9, "disagree": 1, "too_close_to_tell": 2}, "on_each_pair's_order": {"agree": 56, "disagree": 4, "too_close_to_tell": 6}, "mean_difference": 4.25, "mean_absolute_difference_as_percent_of_the_mean_size": 29.1, "mean_absolute_difference_in_changes_between_members_as_percent_of_their_mean_size": 23.1}}}]}